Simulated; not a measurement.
{"formula": "Ba2GeSi", "space_group": "P2_1/m", "property": "optical response and colour of a metal", "method": {"name": "r²SCAN", "program": "dft", "known_error": "In our tests on 21 metals, its reflectance near 633 nm missed the measured one by 4 percentage points in the median, but by 19 to 28 in copper, TiN and AuAl₂, and in an earlier test by 38 in VN."}, "notes": ["The spectrum is that of independent particles, without local fields or spin–orbit coupling. The free electrons' damping isn't calculated, but taken as 0.1 eV. The transitions between bands are smeared by 0.1 eV, and their lifetimes, which would smooth peaks and dips, are left out.", "A reflectance is a flat surface's at normal incidence, and the colour is that of its mirror reflection in daylight. They and ε are means over polarisations. The film is free-standing and has that mean ε, and the sunlight is AM1.5G. The sphere is far smaller than the wavelength, and a value for a range is a mean over photon energy.", "The lowest plasmon is taken as the first energy at which ε₁ rises through zero with an ε₂ under 2, or under 5 if that zero is sharp. The strongest peak of energy loss can lie far higher. Over 8 eV ε₁ often grazes zero, so the plasmon can be many eV wide, and another zero could have counted. Its energy hasn't been tested against measurement."], "structure": {"cell": {"a": 6.542, "b": 4.232, "c": 9.707, "beta": 105.6}, "sites": [["Ba", "2e", 0.2049, 0.25, 0.4298], ["Ba", "2e", 0.7086, 0.25, 0.9323], ["Ge", "2e", 0.6569, 0.25, 0.2811], ["Si", "2e", 0.1614, 0.25, 0.7798]], "relaxed_in": "r²SCAN", "starting_structure": "a calculated one from the Alexandria database"}, "values": {"unscreened_plasma_energy_of_free_electrons_eV": 1.71, "least_unscreened_plasma_energy_over_polarisations_eV": 1.01, "polarisation_of_plasmon_and_onset": "in the direction in which the crystal conducts best", "lowest_plasmon_eV": 10.4, "interband_onset_eV": null, "reflectance_percent": {"450 nm": 42, "550 nm": 38, "633 nm": 39, "650 nm": 40}, "permittivity_at_633_nm": {"ε1": 8.5, "ε2": 11}, "interband_ε2": {"0.5 eV": 14, "0.75 eV": 14, "1 eV": 15, "1.25 eV": 8.5, "1.5 eV": 7.7, "2 eV": 11, "3 eV": 14, "5 eV": 6.3}, "colour_CIELAB": {"L*": 69, "a*": 2, "b*": -3, "C*": 4}, "sunlight_absorbed_by_an_opaque_piece_percent": 60, "daylight_through_a_10_nm_film_percent": 35, "width_of_hyperbolic_range_eV": 0.0, "absorption_of_a_small_sphere_in_water_um2_per_um3": {"400 to 700 nm": 12, "700 to 1350 nm": 4.9}, "mean_interband_ε2_from_800_to_2500_nm": 12}, "ground_state": {"method": "r²SCAN", "program": "dft", "energy_above_hull_meV_per_atom": 6, "magnetic_order": "none"}, "notes_on_the_results": {"notes": ["The free electrons' plasma energy is 1.71 eV (2.4 along b, 1.4 at 39° from c and 1.0 at 23° from a). The plasmon is given for light polarised in the direction in which the crystal conducts best. That polarisation's ε₁ first rises through zero at 0.41 eV, but with an ε₂ of 25 that is too damped to count as a plasmon. The lowest zero that is sharp, or has little loss, is the plasmon at 10.40 eV.", "Up to 8 eV, the mean ε₂ of the transitions between bands has local peaks of 16 at 0.9 eV and 14 at 3.1 eV. For light polarised in the direction in which the crystal conducts best, the ε₂ of the transitions between bands is already over 1 at 0.3 eV, the lowest energy that is looked at, so no onset is given. A clear window, in which it stays under 1 just above the plasmon, is looked for only where the plasmon lies under 5 eV.", "At 633 nm, depending on the polarisation, the reflectance runs from 36 to 44%, a contrast of 8 points.", "Between 0.5 and 5 eV, a small sphere of it in water absorbs with its most prominent peak at 1.28 eV, where its cross-section for each volume is 6.3 μm² per μm³ and ε is 2.3 + 12i for the polarisation that absorbs most. By 5 eV that cross-section has risen further, to 82. The sphere's plasmon needs ε₁ near −3.5 and a small ε₂.", "From 3.06 eV to 4.81 eV, ε₁ is negative for one polarisation and positive for another, and that is the widest of several such stretches. But to count as hyperbolic it has to be larger in size than ε₂ in both, and no such range is 0.05 eV wide. Within that stretch it comes nearest at 3.39 eV, where ε is −3.9 + 12i along b and 4.4 + 14i at 23° from a."]}, "run_times": {"this_property": ["r²SCAN single point with independent-particle optics (8 atoms, 240 k-points, 120-point k-mesh for the optics, 129 bands, k·p interpolation between the k-points): 2.1 min on 4 vCPUs (AMD EPYC)."]}}